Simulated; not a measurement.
{"formula": "Ti6PdSb2", "space_group": "P-62m", "property": "optical response and colour of a metal", "method": {"name": "r²SCAN", "program": "dft", "known_error": "In our tests on 21 metals, its reflectance near 633 nm missed the measured one by 4 percentage points in the median, but by 19 to 28 in copper, TiN and AuAl₂, and in an earlier test by 38 in VN."}, "notes": ["The spectrum is that of independent particles, without local fields or spin–orbit coupling. The free electrons' damping isn't calculated, but taken as 0.1 eV. The transitions between bands are smeared by 0.1 eV, and their lifetimes, which would smooth peaks and dips, are left out.", "A reflectance is a flat surface's at normal incidence, and the colour is that of its mirror reflection in daylight. They and ε are means over polarisations. The film is free-standing and has that mean ε, and the sunlight is AM1.5G. The sphere is far smaller than the wavelength, and a value for a range is a mean over photon energy. The dip is the lowest clear local minimum from 390 to 750 nm, and its place is only rough.", "The lowest plasmon is taken as the first energy at which ε₁ rises through zero with an ε₂ under 2, or under 5 if that zero is sharp. The strongest peak of energy loss can lie far higher. Over 8 eV ε₁ often grazes zero, so the plasmon can be many eV wide, and another zero could have counted. Its energy hasn't been tested against measurement."], "values": {"unscreened_plasma_energy_of_free_electrons_eV": 2.92, "least_unscreened_plasma_energy_over_polarisations_eV": 1.46, "polarisation_of_plasmon_and_onset": "along c", "lowest_plasmon_eV": 16.83, "interband_onset_eV": null, "reflectance_percent": {"450 nm": 47, "550 nm": 51, "633 nm": 56, "650 nm": 57}, "permittivity_at_633_nm": {"ε1": -1.4, "ε2": 21}, "dip_in_reflectance": {"wavelength_nm": 450, "reflectance_percent": 47}, "interband_ε2": {"0.5 eV": 50, "0.75 eV": 42, "1 eV": 40, "1.25 eV": 39, "1.5 eV": 28, "2 eV": 21, "3 eV": 18, "5 eV": 9.5}, "plasmonic_quality_−ε1/ε2_at_633_nm": 0.07, "colour_CIELAB": {"L*": 77, "a*": 2, "b*": 3, "C*": 4}, "sunlight_absorbed_by_an_opaque_piece_percent": 42, "daylight_through_a_10_nm_film_percent": 24, "width_of_hyperbolic_range_eV": 0.0, "absorption_of_a_small_sphere_in_water_um2_per_um3": {"400 to 700 nm": 14, "700 to 1350 nm": 4.3}, "mean_interband_ε2_from_800_to_2500_nm": 39}, "structure": {"cell": {"a": 7.352, "c": 3.466}, "sites": [["Ti", "3f", 0.4017, 0, 0], ["Ti", "3g", 0.7477, 0, 0.5], ["Pd", "1a", 0, 0, 0], ["Sb", "2d", "1/3", "2/3", 0.5]], "relaxed_in": "r²SCAN", "starting_structure": "a calculated one from the Open Quantum Materials Database"}, "ground_state": {"method": "r²SCAN", "program": "dft", "energy_above_hull_meV_per_atom": 45, "magnetic_order": "none"}, "notes_on_the_results": {"notes": ["The free electrons' plasma energy is 2.92 eV (1.5 across c and 4.6 along c). The plasmon is given for light polarised along c, where the crystal conducts best. That polarisation's ε₁ first rises through zero at 0.96 eV, but with an ε₂ of 33 that is too damped to count as a plasmon. The lowest zero that is sharp, or has little loss, is the plasmon at 16.83 eV.", "Up to 8 eV, the mean ε₂ of the transitions between bands has a local peak of 10 at 5.7 eV. For light polarised along c, the ε₂ of the transitions between bands is already over 1 at 0.3 eV, the lowest energy that is looked at, so no onset is given. A clear window, in which it stays under 1 just above the plasmon, is looked for only where the plasmon lies under 5 eV.", "Between 0.5 and 5 eV, a small sphere of it in water absorbs with its most prominent peak at 4.12 eV, where its cross-section for each volume is 58 μm² per μm³ and ε is −1.2 + 6.8i for the polarisation that absorbs most. The sphere's plasmon needs ε₁ near −3.5 and a small ε₂.", "From 1.24 eV to 1.96 eV, ε₁ is negative for one polarisation and positive for another, and that is the widest of several such stretches. But to count as hyperbolic it has to be larger in size than ε₂ in both, and no such range is 0.05 eV wide. Within that stretch it comes nearest at 1.58 eV, where ε is 4.5 + 29i across c and −4.7 + 29i along c."]}, "run_times": {"this_property": ["r²SCAN single point with independent-particle optics (9 atoms, 468 k-points, 145 bands, k·p interpolation between the k-points): 93 s on 4 vCPUs (AMD EPYC)."]}}